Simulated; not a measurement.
{"formula": "SrVHTeO6", "space_group": "P2_1/c", "property": "relaxed structure and formation energy", "method": {"name": "r²SCAN", "program": "dft", "known_error": "On oxides and halides in our tests, it missed measured formation enthalpies by 0.07 eV per atom and volumes by 1% on average. Its competing phases and elements may have used any of our builds. Put on one zero, their energies agreed within 0.13 meV per atom in nine of ten, but about one magnetic run in fifty ended in another state."}, "notes": ["The values with spin–orbit coupling rest on a further run, with no atom moved. All the others leave it out.", "The hull is built from a list of measured and predicted phases of these elements, in the same method. Most of those were relaxed by a learned potential and then loosely by DFT, which in a few left the potential's cell as it was.", "In our tests the cohesive energies of 22 transition metals missed by 0.4 eV per atom on average, and a compound carries its elements' errors in proportion.", "A label such as O1 counts that element's sites, in the structure's order.", "Our list of phases has no other structure of this formula, so none was compared.", "In our tests on thirteen oxides of pentavalent V, the gap in r²SCAN was from 13% narrower than the measured one to 30% wider, and more often wider."], "values": {"formation_energy_eV_per_atom": -2.156, "energy_above_hull_meV_per_atom": 0, "cohesive_energy_eV_per_atom": 4.97, "band_gap_eV": 3.66, "gap_is_direct": false, "least_direct_gap_eV": 3.68, "density_g_per_cm3": 4.25, "volume_Å3_per_atom": 14.19, "magnetic_order": "none", "formation_energy_with_spin_orbit_eV_per_atom": -2.15, "band_gap_with_spin_orbit_eV": 3.65, "least_direct_gap_with_spin_orbit_eV": 3.67, "dimensions_of_bonding": 3, "is_polar": false, "nearest_neighbours_Å": {"H–O": 0.99, "V–O": 1.66, "Te–O": 1.85, "Sr–O": 2.51}, "neighbours": {"Sr": "8 O at 2.51 to 2.80 Å [1 more O at 3.45 Å]", "V": "4 O at 1.66 to 1.78 Å [VO₄ tetrahedron, angles 105 to 114°]", "H": "1 O at 0.99 Å, facing 1 O at 1.73 Å (O–H···O 168°)", "Te": "4 O (3 at 1.85 to 1.98 and 1 at 2.30 Å)", "O1": "1 H at 1.73 Å (bonded to another atom), 1 Te at 1.85 Å and 2 Sr at 2.59 and 2.70 Å", "O2": "1 H at 0.99 Å, 1 Te at 1.95 Å and 1 Sr at 2.67 Å", "O3": "1 V at 1.66 Å and 2 Sr at 2.51 and 2.62 Å", "O4": "1 V at 1.74 Å, 1 Te at 2.30 Å and 2 Sr at 2.57 and 2.80 Å", "O5": "1 V at 1.78 Å and 1 Te at 1.98 Å (V–O–Te 137°)", "O6": "1 V at 1.67 Å and 1 Sr at 2.59 Å"}, "shortest_distances_of_other_pairs_Å": {"Sr–V": 3.37}, "lowest_mixture_of_other_formulas": [{"formula": "Sr2V2O7", "space_group": "P-1", "share_of_atoms": 0.55, "formation_energy_eV_per_atom": -3.033, "structure_is_from": "the Materials Project"}, {"formula": "TeO2", "space_group": "P4_32_12", "share_of_atoms": 0.3, "formation_energy_eV_per_atom": -1.056, "structure_is_from": "the Materials Project"}, {"formula": "H2O", "space_group": "Cmc2_1", "share_of_atoms": 0.15, "formation_energy_eV_per_atom": -1.045, "structure_is_from": "the Materials Project"}], "energy_above_that_mixture_meV_per_atom": -14}, "structure": {"cell": {"a": 7.011, "b": 6.848, "c": 12.049, "beta": 101.08}, "sites": [["Sr", "4e", 0.0958, 0.0201, 0.3377], ["V", "4e", 0.3429, 0.1605, 0.6407], ["H", "4e", 0.0844, 0.5409, 0.4075], ["Te", "4e", 0.3055, 0.6592, 0.5784], ["O", "4e", 0.0855, 0.6377, 0.641], ["O", "4e", 0.1648, 0.661, 0.4224], ["O", "4e", 0.2109, 0.1922, 0.7399], ["O", "4e", 0.22, 0.5178, 0.0516], ["O", "4e", 0.3487, 0.1239, 0.0591], ["O", "4e", 0.4371, 0.5751, 0.8024]], "relaxed_in": "r²SCAN", "before_relaxation": {"source": "a calculated one from the Materials Cloud three-dimensional crystals database, as copied in the data set Massive Atomic Diversity", "space_group": "P2_1/c", "cell": {"a": 6.971, "b": 6.861, "c": 11.82, "beta": 101.29}, "sites": [["Sr", "4e", 0.091, 0.0155, 0.3383], ["V", "4e", 0.3492, 0.1596, 0.6433], ["H", "4e", 0.075, 0.5389, 0.4034], ["Te", "4e", 0.31, 0.6555, 0.5794], ["O", "4e", 0.0736, 0.6323, 0.6391], ["O", "4e", 0.1647, 0.6593, 0.4153], ["O", "4e", 0.2127, 0.2027, 0.7405], ["O", "4e", 0.2251, 0.5223, 0.0549], ["O", "4e", 0.3628, 0.1353, 0.0556], ["O", "4e", 0.4298, 0.5759, 0.7909]]}}, "notes_on_the_results": {"notes": ["DFT reaches this structure both by itself and after a learned potential has taken the relaxation's first steps. No distortion of lower symmetry was looked for, except any that an order of spins or orbitals brings, so the crystal may be unstable against one.", "Through its 8 O, Sr shares edges with 3 Sr, 1 V and 2 Te, and corners with 3 V and 1 Te. Through its 4 O, V shares an edge with 1 Sr, and corners with 3 Sr and 2 Te. Through its 4 O, Te shares edges with 2 Sr, and corners with 1 Sr and 2 V.", "The formation energy is relative to fcc Sr (ferromagnetic in r²SCAN, unlike the real metal; the moments lower that metal by about 8 meV per Sr atom), bcc V, H₂ molecules, trigonal Te and O₂ molecules.", "No moments survive from a start with parallel spins.", "The band gap is indirect, from a point near k = (0, 0.41, 0) to the zone-boundary point k = (0, 0.5, 0.5). At their nearest, the two edges' k-points lie 0.28 Å⁻¹ apart. The least direct gap lies at a point near k = (0.1, 0.44, −0.39). Here k is in the reciprocal axes of the conventional cell."]}, "run_times": {"relaxation_and_ground_state": ["The learned potential PET-OMat, first guess at the structure, which DFT may not use (40 atoms): 9 s on 4 vCPUs (AMD EPYC).", "r²SCAN single point, 3 runs (40 atoms): from 13 s (24 k-points, spin-polarised) to 17 s (72 k-points) on 16 vCPUs (AMD EPYC), summing to 46 s.", "r²SCAN single point (40 atoms, 12 k-points): 16 s on 4 vCPUs (AMD EPYC).", "r²SCAN relaxation, 2 runs (40 atoms): 21 s (18 k-points, 10 steps) and 22 s (12 k-points, 9 steps) on 16 vCPUs (AMD EPYC).", "r²SCAN single point with band energies, 3 runs (40 atoms, 18 k-points): from 15 s (bands at 23 k-points) to 41 s (bands at 70 k-points) on 16 vCPUs (AMD EPYC), summing to 72 s.", "r²SCAN+SOC single point with band energies (40 atoms, 12 k-points, bands at 15 k-points): 35 s on 16 vCPUs (AMD EPYC).", "Together these used 54 vCPU-minutes."]}}